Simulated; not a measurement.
{"material": "P6₃/mmc Dy(10-10) on Pnma SrNbO₃(010)", "family": "joints between two conductors", "design": {"substrate": "SrNbO3", "film": "Dy", "fit": 1}, "method": "One abrupt interface between two stoichiometric slabs in vacuum, at 0 K, with the film strained to the substrate. Indices are on the axes of each space group's standard setting. Each crystal was relaxed beforehand in r²SCAN+rVV10 in VASP. The learned potential PET-MAD ranked its faces and endings, and with D3 chose the arrangement, and but for magnetic metals and some other magnets set the film's thinning and inner displacements and each slab's far face, which DFT holds as they are. r²SCAN+rVV10 in our DFT code (PAW, 480 eV, dipole correction) relaxed up to 6 Å on each side of the interface, and the same atoms of each slab alone, for up to three pairs of endings. The values are those of the pair with the highest work of separation less the cost of its two cuts, which is the potential's less what the bare slabs gain in DFT.", "check_against_measurements": {"summary": "The works were compared with published values for 30 pairs. The 6 pairs of solid elements, whose values rest on estimated surface energies, were 0.27 J/m² off (root mean square), but the 24 of a metal on a carbide, nitride or boride, mostly measured as liquid drops and then raised by 28% (the median by which the solid metals' calculated surface energies exceed their liquids' measured surface tensions), were 1.3 J/m² too high on average, and their differences hardly beat predicting none (1.15 against 1.26 J/m²). The work functions of 41 faces, nearly all of elements, were 0.31 eV off, and 0.11 eV too low on average. Works between other compounds, and the distance, are unchecked. About a fifth of the library was added after this comparison: most of its magnets, ordered alloys and semimetals, every crystal of over 24 atoms, and those with Pr, Nd or a noble gas.", "properties": {"work of separation": {"bar": "missed, with an error in a change of 1.18 J/m², against a bar of 0.45 and 1.44 for predicting no change", "least_change_taken_as_resolved": "1.45 J/m²"}, "contact potential": {"bar": "missed, with an error in a change of 0.41 eV, against a bar of 0.30 and 0.82 for predicting no change", "least_change_taken_as_resolved": "0.45 eV"}}}, "known_limit": "Where our DFT code holds a lanthanide's 4f shell in the core, it uses pslibrary's PAW files with an added f projector. That projector was set by agreement with VASP, so a repeat in VASP isn't wholly independent.", "warnings": ["SrNbO₃ is taken to have no magnetic order, and so has no spin here, whether or not r²SCAN would give it a moment.", "The 4f electrons of Dy are held in the core, as for a trivalent atom, by pslibrary's PAW files with an added f projector that was set by agreement with VASP.", "Nothing tests how far the two crystals would react in time, or whether this interface could be grown. Other faces, endings or oxygen contents can give very different values."], "caution": "Some of these results are doubtful; see the notes after them.", "substrate": {"formula": "SrNbO3", "space_group": "Pnma", "lattice_lengths_A": [5.676, 8.051, 5.684], "face": "(010)", "cells_in_the_ending": 1, "outer_planes_before_relaxing": "Nb₂O₄, Sr₂O₂ at 2.1 Å", "on_the_relaxed_bare_face": "each element's outermost atom lies at a depth of 0.0 Å for O, 0.1 Å for Nb and 1.9 Å for Sr", "bare_work_function_eV": 1.95}, "film": {"formula": "Dy", "space_group": "P6_3/mmc", "lattice_lengths_A": [3.62, 3.62, 5.563], "face": "(10-10)", "cells_in_the_ending": 1, "outer_planes_before_relaxing": "Dy, Dy at 1.0 Å", "note": "The lattice lengths are the unstrained crystal's, and the bare levels the strained film's.", "bare_work_function_eV": 3.4}, "fit": "3 cells of Dy(10-10) on 2 of SrNbO₃(010), with [0001] along [001], in 64.5 Å² and 84 atoms; the film is strained by +4.5% and +2.2% in the plane and −2.3% along its normal", "values": {"work_of_separation_J_per_m2": 2.46, "shortest_distance_across_A": 2.16, "contact_potential_eV": 1.45}, "standard_errors": {}, "definitions": {"work_of_separation_J_per_m2": "The energy to part the interface into two relaxed slabs, with the film still strained.", "shortest_distance_across_A": "The shortest distance between an atom of the substrate and one of the film.", "contact_potential_eV": "The film's work function less the substrate's, on the bare faces that join."}, "search": ["the learned potential PET-MAD, with D3's dispersion, relaxed 32 placings of 2 pairs of endings, and has a work of separation of 2.53 J/m² for this one", "SrNbO₃ ends, before relaxing and in one cell of its face, in Nb₂O₄, Sr₂O₂ at 2.1 Å", "Dy ends, before relaxing and in one cell of its face, in Dy, Dy at 1.0 Å", "the potential has no spin, and was given Y in place of Dy"], "other_endings": ["in the same DFT with SrNbO₃ ending in Sr₂O₂, Nb₂O₄ at 2.0 Å, which ranks 1.10 J/m² behind: contact potential +0.98 eV and work of separation 1.35 J/m², with a bare work function of 2.43 eV for SrNbO₃ and Dy–O nearest across (its joined cell's furthest atom, of Dy, moved 1.50 Å; less sure, for a rearranged joined cell)"], "bonding": "shortest distance across 2.16 Å (Dy–O, the film's atom first); contacts within 1.17 times their covalent radii and 0.7 Å of both atoms' shortest: Dy–O 21.7 per nm² at 2.16–2.80 Å, Dy–Nb 6.2 per nm² at 2.94–3.20 Å", "structure": {"cell_A": [[0.0, 5.684, 0.0], [-11.352, 0.0, 0.0], [0.0, 0.0, 35.84]], "symbols": "Sr Sr O O O O Nb Nb O O Sr Sr O O O O Nb Nb O O Sr Sr O O O O Nb Nb O O Sr Sr O O O O Nb Nb O O Sr Sr O O O O Nb Nb O O Sr Sr O O O O Nb Nb O O Dy Dy Dy Dy Dy Dy Dy Dy Dy Dy Dy Dy Dy Dy Dy Dy Dy Dy Dy Dy Dy Dy Dy Dy", "substrate_atoms": 60, "positions_from_the_learned_potential_A": [[-0.15, 2.75, 7.09], [-2.98, 0.09, 7.09], [-2.75, 2.55, 6.93], [-5.61, 0.28, 6.93], [-1.57, 4.4, 8.77], [-4.41, 4.12, 8.76], [-5.69, 5.67, 8.91], [-2.85, 2.85, 8.91], [-4.13, 1.28, 9.1], [-1.28, 1.56, 9.11], [-5.59, 2.84, 10.99], [-2.76, 0.01, 10.99], [-2.87, 3.05, 10.93], [-0.03, 5.47, 10.93], [-1.38, 1.45, 12.72], [-4.21, 1.37, 12.79], [-2.82, 2.8, 13.0], [-5.66, 0.0, 12.97], [-4.28, 4.2, 13.13], [-1.44, 4.26, 13.07], [-11.32, 2.97, 14.89], [-2.85, 5.5, 14.94], [-2.75, 2.44, 14.99], [-5.69, 0.24, 14.98], [-1.48, 4.14, 16.76], [-4.75, 4.09, 16.96], [-5.69, 0.25, 17.07], [-2.2, 2.14, 17.09], [-3.86, 0.99, 17.21], [-0.42, 1.96, 18.17], [-5.83, 2.75, 7.09], [-8.66, 0.09, 7.09], [-8.43, 2.55, 6.93], [-11.29, 0.28, 6.93], [-7.25, 4.4, 8.77], [-10.08, 4.12, 8.76], [-0.02, 5.67, 8.91], [-8.53, 2.85, 8.91], [-9.8, 1.28, 9.1], [-6.96, 1.56, 9.11], [-11.27, 2.84, 10.99], [-8.43, 0.01, 10.99], [-8.55, 3.05, 10.93], [-5.7, 5.47, 10.93], [-7.05, 1.46, 12.79], [-9.89, 1.41, 12.82], [-8.48, 2.87, 12.95], [-11.34, 0.01, 12.95], [-9.93, 4.27, 13.03], [-7.09, 4.31, 13.04], [-5.62, 2.88, 14.99], [-8.59, 0.1, 14.94], [-8.45, 2.82, 14.92], [-0.05, 0.17, 14.89], [-7.43, 4.82, 17.04], [-10.16, 4.27, 16.75], [-0.14, 0.34, 16.97], [-8.58, 3.1, 16.95], [-9.65, 1.31, 16.87], [-6.94, 1.88, 17.11], [-10.35, 1.02, 28.91], [-0.89, 3.86, 27.93], [-0.89, 1.02, 25.93], [-10.34, 3.86, 24.95], [-10.27, 0.99, 22.76], [-8.49, 3.77, 21.53], [-0.94, 0.97, 20.05], [-10.87, 3.76, 18.88], [-2.79, 1.02, 28.91], [-4.68, 3.86, 27.93], [-4.67, 1.02, 25.93], [-2.78, 3.86, 24.95], [-2.83, 1.03, 22.97], [-0.98, 3.84, 22.04], [-4.3, 1.3, 19.8], [-2.98, 4.66, 18.34], [-6.57, 1.02, 28.91], [-8.46, 3.86, 27.93], [-8.46, 1.02, 25.93], [-6.56, 3.86, 24.95], [-6.56, 1.04, 22.63], [-4.56, 3.98, 21.82], [-8.39, 0.71, 18.74], [-6.24, 3.55, 18.69]], "relaxed_positions_A": [[-0.15, 2.75, 7.09], [-2.98, 0.09, 7.09], [-2.75, 2.55, 6.93], [-5.61, 0.28, 6.93], [-1.57, 4.4, 8.77], [-4.41, 4.12, 8.76], [-5.69, 5.67, 8.91], [-2.85, 2.85, 8.91], [-4.13, 1.28, 9.1], [-1.28, 1.56, 9.11], [-5.59, 2.84, 10.99], [-2.76, 0.01, 10.99], [-2.87, 3.05, 10.93], [-0.03, 5.47, 10.93], [-1.31, 1.5, 12.75], [-4.15, 1.29, 12.78], [-2.83, 2.8, 12.98], [-5.67, -0.0, 12.98], [-4.35, 4.14, 13.12], [-1.51, 4.33, 13.09], [-11.35, 2.98, 14.91], [-2.91, 5.49, 14.99], [-2.81, 2.45, 15.03], [-5.65, 0.24, 14.99], [-1.47, 4.14, 16.83], [-4.72, 4.09, 17.03], [-5.71, 0.27, 17.12], [-2.25, 2.16, 17.11], [-3.88, 1.0, 17.25], [-0.44, 1.96, 18.05], [-5.83, 2.75, 7.09], [-8.66, 0.09, 7.09], [-8.43, 2.55, 6.93], [-11.29, 0.28, 6.93], [-7.25, 4.4, 8.77], [-10.08, 4.12, 8.76], [-0.02, 5.67, 8.91], [-8.53, 2.85, 8.91], [-9.8, 1.28, 9.1], [-6.96, 1.56, 9.11], [-11.27, 2.84, 10.99], [-8.43, 0.01, 10.99], [-8.55, 3.05, 10.93], [-5.7, 5.47, 10.93], [-6.99, 1.53, 12.81], [-9.83, 1.34, 12.82], [-8.48, 2.87, 12.95], [-11.35, 0.01, 12.94], [-10.01, 4.19, 13.02], [-7.18, 4.39, 13.05], [-5.63, 2.9, 15.05], [-8.59, 0.1, 14.99], [-8.47, 2.81, 14.93], [-0.02, 0.15, 14.91], [-7.42, 4.8, 17.04], [-10.16, 4.26, 16.74], [-0.11, 0.3, 16.97], [-8.58, 3.1, 16.98], [-9.62, 1.3, 16.94], [-6.92, 1.9, 17.11], [-10.44, 1.08, 28.7], [-0.98, 3.91, 27.71], [-0.97, 1.08, 25.71], [-10.43, 3.92, 24.73], [-10.29, 1.01, 22.57], [-8.59, 3.8, 21.47], [-0.98, 0.98, 19.99], [-10.93, 3.76, 18.86], [-2.87, 1.08, 28.7], [-4.76, 3.91, 27.71], [-4.75, 1.08, 25.71], [-2.86, 3.92, 24.73], [-2.89, 1.08, 22.8], [-1.07, 3.82, 21.9], [-4.29, 1.42, 19.75], [-2.97, 4.72, 18.42], [-6.65, 1.08, 28.7], [-8.54, 3.91, 27.71], [-8.54, 1.08, 25.71], [-6.64, 3.92, 24.73], [-6.62, 1.11, 22.39], [-4.63, 4.12, 21.75], [-8.43, 0.67, 18.84], [-6.26, 3.54, 18.73]], "largest_force_eV_per_A": 0.052}, "notes_on_the_results": {"warnings": ["The joined cell has rearranged, moving an atom of O in SrNbO₃ by 1.3 Å, and another search could end elsewhere.", "The crystals have begun to react or mix, and the values include that. These atoms have lost at least half of their shortest bonds to their own crystal, and are bonded to the other: 1 O of SrNbO₃ (from Nb to Dy)."]}, "run_times": ["structure search with the learned potential PET-MAD and D3 (84 atoms): 272 s on 16 vCPUs (AMD EPYC).", "r²SCAN+rVV10 relaxation of a slab in our DFT code, 3 runs (60 to 84 atoms): 210 to 1,714 s each on 16 vCPUs (AMD EPYC, Intel Xeon).", "r²SCAN+rVV10 single point of a slab in our DFT code, 3 runs (60 to 84 atoms): 143 to 1,792 s each on 16 vCPUs (AMD EPYC, Intel Xeon).", "r²SCAN+rVV10 relaxation of a slab in our DFT code, 2 runs (24 to 84 atoms): 23 to 237 s each on 16 vCPUs (AMD EPYC).", "r²SCAN+rVV10 single point of a slab in our DFT code, 2 runs (24 to 84 atoms): 23 to 214 s each on 16 vCPUs (AMD EPYC)."]}